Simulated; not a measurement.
{"formula": "NaPaGeO5", "space_group": "C2/c", "property": "effective masses", "method": {"name": "r²SCAN without spin–orbit coupling or phonons, as the bare bands' conductivity masses, averaged over each edge's carriers at 300 K", "program": "The DFT code and BoltzTraP2 26.3.1"}, "notes": ["A carrier's mass is the harmonic mean over directions.", "The distance to the next band is the least at one k-point, among the states within 0.1 eV of the edge.", "A density-of-states mass gives the effective density of states at 300 K, and can lie under the conductivity mass where a band isn't parabolic.", "Values are capped at 50 mₑ. A heavier mass is only rough, and the interpolation's noise can make it far too light.", "In reality an actinide's 5f bands are much changed by spin–orbit coupling and by correlation, which are left out, so the figures for any edge that is made of them are only a rough guide.", "Coordinates of k are in the reciprocal axes of the conventional cell.", "The remaining notes are on the crystal's structure and ground state.", "Few compounds of Pa have been made, so a missing competing phase is likelier than usual.", "Where empty 5f levels set the gap, that in r²SCAN can be far narrower than a hybrid functional's, and we haven't tested it against measurement.", "With spin–orbit coupling a gap in r²SCAN is usually too narrow, so it needn't be nearer the real one than the gap without."], "caution": "Some of these results are doubtful; see the notes after them.", "values": {"electron_mass_mₑ": "over 50", "electron_masses_by_direction_mₑ": {"along c": 25, "along b": "over 50", "normal to the bc plane": "over 50"}, "electron_density_of_states_mass_mₑ": 29, "effective_density_of_conduction_states_at_300_K_per_cm3": 3.8e+21, "conduction_bottom_at": "Γ", "distance_to_the_next_conduction_band_eV": 0.0, "hole_mass_mₑ": 2.3, "hole_masses_by_direction_mₑ": {"at 4° from c": 1.0, "along b": 3.7, "at 4° from the normal to the bc plane": 21}, "hole_density_of_states_mass_mₑ": 3.5, "effective_density_of_valence_states_at_300_K_per_cm3": 1.6e+20, "valence_top_at": "Γ", "distance_to_the_next_valence_band_eV": 0.23}, "structure": {"cell": {"a": 7.179, "b": 9.323, "c": 7.928, "beta": 114.03}, "sites": [["Na", "4e", 0, 0.3342, 0.25], ["Pa", "4a", 0, 0, 0], ["Ge", "4e", 0, 0.6778, 0.25], ["O", "4e", 0, 0.0832, 0.25], ["O", "8f", 0.1041, 0.2115, 0.631], ["O", "8f", 0.1806, 0.4382, 0.9057]], "relaxed_in": "r²SCAN", "starting_structure": "a calculated one from the Alexandria database"}, "ground_state": {"method": "r²SCAN", "program": "dft", "energy_above_hull_meV_per_atom": 39, "magnetic_order": "none"}, "notes_on_the_results": {"notes": ["Electrons, whose edge lies at Γ: 24.9 mₑ along c, 310 along b and 600 normal to the bc plane, with a harmonic mean of 67. Their density-of-states mass, with all bands and valleys, is 28.6 mₑ. At the edge's own wavevector, the next band lies 0.08 eV higher. Among the states within 0.1 eV of the edge, that vertical distance falls to zero.", "With spin–orbit coupling the conduction bottom is at the zone-boundary point k = (0, 1, 0), so the electrons' masses may differ from these."], "on_the_method": {"known_error": "We have no test on bands as narrow as its electrons', whose masses depend strongly on the functional, and whose real carriers often hop as small polarons."}}, "run_times": {"this_property": ["r²SCAN single point with band energies, 5 runs (16 atoms, 45 k-points): from 7 s (bands at 72 k-points) to 37 s (bands at 320 k-points) on 16 vCPUs, summing to 1.9 min.", "BoltzTraP2, band interpolation and Boltzmann transport (16 atoms, 9 bands, 602 irreducible k-points): 10 s on 4 vCPUs (AMD EPYC).", "Together these used 31 vCPU-minutes."]}}